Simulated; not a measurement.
{"film": "fluorosilicate glass (SiOF) with 7% F", "gas": "HF", "method": "Plane-wave PAW DFT in VASP 6.6.1, at Γ, in fixed periodic cells with one neutral molecule or atom of the gas. The learned potential PET-MAD-S 1.6, with D3, proposed the sites and paths, and chose the optimiser's steps. Any structure here was then relaxed on r²SCAN+rVV10's own forces, with a cutoff of 400 eV and VASP's standard PAW datasets for most non-metals. Those settings also gave the vibrations, and leave multiple bonds such as N₂'s about 1% too long. Energies are single points at those structures, with more accurate datasets and a cutoff of 600 eV, in r²SCAN+rVV10, rev-vdW-DF2, PBE0-D3(BJ) and r²SCAN. The last lacks long-range dispersion, and any of them may prefer another site or path than the first's. Spin is assumed to be absent. Energies have no zero-point or thermal term, unless they say so.", "cells": "The film is modelled by 5 periodic cells, with no surface, which were chosen from 12 for a low energy and a wide gap. Each was built from chosen groups, with no dangling bond, by Wooten, Winer and Weaire's bond switching on our own rough springs, at a chosen 2.1 g/cm³, so its chemistry is assumed, and a deposited film has more defects. The learned potential PET-MAD-S 1.6 then relaxed each, with or without a brief anneal, and kept whichever of 50 or more local disturbances lowered it, and r²SCAN+rVV10 relaxed it to zero stress. This case tried 5 of them, with their atoms relaxed again in VASP.", "check_against_measurements": "This case has no verdict of its own. r²SCAN+rVV10's medians, with zero-point energy, were compared with measurements by marks that were set beforehand. Plain, melt-quenched amorphous SiO₂ passes, against silica glass. For He, Ne, H₂, O₂, Ar and N₂ the barriers to diffusion are off by 0.11 eV (14%) on average, and the permeabilities, at 200 to 1,000 °C, by a factor of 5. With Kr too, the permeabilities' activation energies are off by 0.16 eV (19%). Ar's barriers are too high, and O₂'s and N₂'s too low. SiO₂ of ordinary density that was built by bond switching is too open: its permeabilities are about 30 times too high, and their activation energies just miss their mark of 25%. A looser set of four barriers to diffusion, whose real films may differ from these cells, is off by 44%, and misses its mark of 35%. He's in amorphous ZrSiO₄ is within 1%, and water's is too low by under 10% in SiO₂ and by about a quarter in porous SiCOH, but H₂'s in hydrogenated carbon is six times too high. Against membranes that probably have pores or defects, with no mark, the activation energies of He and H₂ in SiC:H are six to eight times too high, and in the most methylated SiCOH, He's is about 20% too high and CO₂'s a third of the measured one. So a deposited film may pass a gas far more easily than these cells do.", "known_errors": "These are of the barrier to permeation in r²SCAN+rVV10, with percentages of the values' mean size. A case's cells scatter by 0.42 eV (37%) on average, as a standard deviation, so a median of five is itself rough. In cells of 22 films, nearly all of light elements, eight k-points or single points in a second code (our DFT code) each moved it by under 0.01 eV (under 1%) on average. Relaxing at the final settings moved it by 0.02 eV (1%), mostly through one cell that fell by a fifth. In the learned potential, eight copies of the cell with one molecule lowered it by 0.04 eV (3%) on average, and by up to 0.12 eV, in the 20 that converged. A harder search from another seed gave the same value, to 0.03 eV, in 24 of 28 cells, a lower one in two, a higher one in one, and no path in one. ", "film_alone": {"atoms_in_a_cell": {"Si": 36, "F": 8, "O": 68}, "density_g_per_cm3": 2.19, "median_gap_at_Γ_eV": {"r²SCAN+rVV10": 6.45, "rev-vdW-DF2": 5.65, "PBE0-D3(BJ)": 8.45, "r²SCAN": 6.57}}, "definitions": "A cell's path is the lowest that was found on which the gas can go on without end, in any one direction, through the periodic film. A window is a narrow place between two voids, and a top is a maximum of the energy along a path. The barrier to permeation is the highest top's energy minus the free gas's, and is negative where the whole path lies below that. The barrier to diffusion is that top's energy minus the cell's lowest site's, for a gas that has come to equilibrium among the sites. The gas has to stay whole, with no new covalent bond, though it may bind to a metal's ion, and H₂O, NH₃, HF and H₂ to any cation. Nothing here includes pinholes, cracks, grain boundaries, pores wider than a cell or transport after a reaction, any of which can carry far more in a real film. The potential searched the windows, dropping any hop in which the gas reacts, and it alone shows that a path joins up. DFT converged those of its tops that could be the highest, and their rivals, and then relaxed to both sides of the highest. A ring is a loop of the film's bonds at that top. The gas is followed in straight lines from the top to the minima on both sides, and may cross the smallest ring well before or after the top, which counts only if that ring is still whole. A larger ring is also named if one was found around the gas at the top. A top's lowest vibration is taken for the one along the path, and is left out. The gas's vibrations are harmonic, with the film held. One whose force constant is negative or under 0.05 eV/Å² is listed as soft, and is raised to that wherever it's used. The film's strain energy is that of its atoms as they stand, with the gas taken away, minus the relaxed film's. Two of the film's atoms count as bonded up to 0.33 Å beyond their covalent radii's sum, but not a metal to a metal, Si or Ge, nor two cations that only share an edge. A bond is listed as broken or made only if their distance also changes by more than 0.5 Å.", "cells_with_a_value": 5, "doubts": ["Some of these results are doubtful; see the notes after them."], "median_barrier_to_permeation_eV": {"r²SCAN+rVV10": -0.14, "rev-vdW-DF2": -0.01, "PBE0-D3(BJ)": 0.0, "r²SCAN": 0.01}, "methods_with_dispersion_agree_on_that": {"on_the_sign": true, "spread_eV": 0.14, "as_a_percent_of_r²SCAN+rVV10's": 100}, "median_barrier_to_diffusion_eV": {"r²SCAN+rVV10": 0.34, "rev-vdW-DF2": 0.36, "PBE0-D3(BJ)": 0.36, "r²SCAN": 0.35}, "r²SCAN+rVV10's_medians_with_the_gas's_zero-point_energy_eV": {"permeation": -0.07, "diffusion": 0.34}, "rough_permeability": {"about": "By transition-state theory at each cell's highest top alone: (kT/h) × (q_top/q_gas) × exp(−E/kT) × L²/(3V) ÷ RT. E is the barrier to permeation with no zero-point energy, L the path's repeat and V the cell's volume. q_top is the partition function of the gas's vibrations there, less the lowest, and q_gas the free ideal gas's in a unit volume, both from the bottoms of their wells. Every method takes r²SCAN+rVV10's vibrations. For a dilute gas, the flux through a film is this times the difference in pressure, divided by the thickness. It leaves out other paths and tops, tunnelling, the film's own motion and any change in the film on heating. It's therefore uncertain by a power of ten at best, and by many where the barrier is high, the film is cold or the cells differ. At 25 °C the median cell's lowest site would be half full at about 1e4 Pa, above which the gas isn't dilute and this may not hold.", "median_log10_of_mol_per_m_s_Pa": {"25 °C": {"r²SCAN+rVV10": -13.5, "rev-vdW-DF2": -15.6, "PBE0-D3(BJ)": -15.9, "r²SCAN": -16.0}, "200 °C": {"r²SCAN+rVV10": -14.0, "rev-vdW-DF2": -15.4, "PBE0-D3(BJ)": -15.5, "r²SCAN": -15.6}, "400 °C": {"r²SCAN+rVV10": -14.2, "rev-vdW-DF2": -15.2, "PBE0-D3(BJ)": -15.3, "r²SCAN": -15.4}, "900 °C": {"r²SCAN+rVV10": -14.3, "rev-vdW-DF2": -14.9, "PBE0-D3(BJ)": -14.9, "r²SCAN": -15.0}}, "r²SCAN+rVV10's_in_each_cell": {"25 °C": [-14.9, -13.5, -16.4, -10.4, -11.5], "200 °C": [-15.0, -14.0, -15.9, -11.7, -12.6], "400 °C": [-14.9, -14.2, -15.6, -12.3, -13.1], "900 °C": [-14.7, -14.3, -15.2, -12.8, -13.6]}}, "by_cell": {"cell 1": {"search": "The potential tried 72 windows and relaxed 51 hops among 75 sites, in 35,222 force calls. The path repeats after 11.6 Å. DFT was run at 2 of its 7 tops, and at 0 of rival paths.", "highest_top": {"energy_above_the_free_gas_eV": {"r²SCAN+rVV10": -0.05, "rev-vdW-DF2": 0.04, "PBE0-D3(BJ)": 0.09, "r²SCAN": 0.09}, "r²SCAN+rVV10": {"it_is": "a converged saddle", "zero-point_energy_above_the_free_gas's_eV": 0.07, "gas's_wavenumbers_per_cm": [160, 240, 500, 640, 3730], "gas's_bonds_Å": [0.945], "nearest_contacts_Å": "H···O 1.77, H···O 2.48, H···Si 2.58, F···O 2.59, F···O 2.71, F···O 2.89", "gas's_Bader_charge": -0.03, "from_its_centre_to_the_untouched_film's_nearest_atom_Å": 2.06, "film's_largest_move_Å": "O 0.57", "film's_strain_energy_eV": 0.26, "film's_bonds_changed": "none", "gas's_atoms_from_its_centre_Å": "F -0.03 0.03 0.00; H 0.65 -0.62 0.01", "film's_atoms_within_4_Å_of_that_centre": "O 1.21 -2.14 -0.71; O -0.56 0.99 2.34; O -0.24 -0.81 -2.57; O 0.78 -1.31 2.39; O -1.92 1.21 -1.85; Si 0.10 -2.25 -1.92; O -1.66 2.51 0.40; Si -0.38 -0.41 3.09; Si -1.54 0.08 -2.92; Si -1.39 2.30 1.97; O -1.26 -2.82 -1.31; Si -2.61 2.29 -0.88; F 2.39 0.83 -2.69; O -1.76 -1.24 3.04; F 1.78 3.31 -0.80; O -2.01 -3.12 1.21; Si 2.05 -3.35 0.00"}}, "barrier_to_diffusion_eV": {"r²SCAN+rVV10": 0.45, "rev-vdW-DF2": 0.46, "PBE0-D3(BJ)": 0.49, "r²SCAN": 0.45}, "the_step_across_that_top_in_r²SCAN+rVV10": {"gas's_move_Å": 3.7, "film's_largest_move_Å": 0.5, "smallest_ring_found_that_the_gas_passes_through": "Si₇O₇", "top_above_the_minima_on_its_two_sides,_at_the_relaxations'_settings_eV": [0.41, 0.13]}}, "cell 2": {"search": "The potential tried 71 windows and relaxed 16 hops among 68 sites, in 13,072 force calls. The path repeats after 11.8 Å. DFT was run at 2 of its 8 tops, and at 1 of rival paths.", "highest_top": {"energy_above_the_free_gas_eV": {"r²SCAN+rVV10": -0.14, "rev-vdW-DF2": -0.01, "PBE0-D3(BJ)": 0.0, "r²SCAN": 0.01}, "r²SCAN+rVV10": {"it_is": "a converged saddle", "zero-point_energy_above_the_free_gas's_eV": 0.08, "gas's_wavenumbers_per_cm": [150, 230, 550, 640, 3750], "gas's_bonds_Å": [0.943], "nearest_contacts_Å": "H···O 1.76, H···O 2.61, H···Si 2.63, F···O 2.66, F···O 2.68, H···O 2.71", "gas's_Bader_charge": -0.03, "from_its_centre_to_the_untouched_film's_nearest_atom_Å": 2.23, "film's_largest_move_Å": "O 0.46", "film's_strain_energy_eV": 0.15, "film's_bonds_changed": "none", "gas's_atoms_from_its_centre_Å": "F -0.03 -0.01 -0.04; H 0.56 0.19 0.67", "film's_atoms_within_4_Å_of_that_centre": "O 1.16 0.79 2.21; O 1.24 -1.90 -1.41; O -1.34 1.66 1.68; O -1.19 -1.17 -2.16; O 2.81 0.16 -0.85; Si -0.20 -2.41 -1.88; Si -0.14 1.62 2.77; O -1.44 1.50 -2.46; Si 2.54 -1.09 -1.83; O -3.33 0.18 0.62; Si -1.31 0.06 -3.19; O -0.75 -3.37 -0.72; Si -2.92 1.24 1.76; O -2.64 -2.39 0.79; Si 2.66 0.60 2.83"}}, "barrier_to_diffusion_eV": {"r²SCAN+rVV10": 0.34, "rev-vdW-DF2": 0.36, "PBE0-D3(BJ)": 0.36, "r²SCAN": 0.35}, "the_step_across_that_top_in_r²SCAN+rVV10": {"gas's_move_Å": 4.8, "film's_largest_move_Å": 0.4, "smallest_ring_found_that_the_gas_passes_through": "Si₈O₈", "top_above_the_minima_on_its_two_sides,_at_the_relaxations'_settings_eV": [0.22, 0.26]}}, "cell 3": {"search": "The potential tried 74 windows and relaxed 48 hops among 84 sites, in 30,779 force calls. The path repeats after 17.0 Å. DFT was run at 2 of its 10 tops, and at 3 of rival paths.", "highest_top": {"energy_above_the_free_gas_eV": {"r²SCAN+rVV10": 0.03, "rev-vdW-DF2": 0.19, "PBE0-D3(BJ)": 0.22, "r²SCAN": 0.19}, "r²SCAN+rVV10": {"it_is": "a converged saddle", "zero-point_energy_above_the_free_gas's_eV": 0.09, "gas's_wavenumbers_per_cm": [220, 310, 680, 820, 3470], "gas's_bonds_Å": [0.954], "nearest_contacts_Å": "H···O 1.56, H···O 2.34, H···Si 2.47, H···Si 2.51, F···O 2.54, F···O 2.56", "gas's_Bader_charge": -0.06, "from_its_centre_to_the_untouched_film's_nearest_atom_Å": 2.26, "film's_largest_move_Å": "O 0.33", "film's_strain_energy_eV": 0.23, "film's_bonds_changed": "none", "gas's_atoms_from_its_centre_Å": "F 0.01 -0.02 -0.04; H -0.26 0.47 0.73", "film's_atoms_within_4_Å_of_that_centre": "O -0.97 1.26 1.87; O -0.41 -2.53 0.01; O 1.78 -1.38 -1.31; O 0.07 2.68 0.03; O 2.16 1.29 -1.01; Si 1.16 -2.49 -0.29; O -1.42 -1.31 2.18; F 0.11 0.02 -3.04; Si 2.84 -0.15 -1.09; Si 1.52 2.72 -0.66; Si -2.01 0.15 2.50; Si -0.85 2.80 1.33; Si -1.53 -2.58 1.16; O 1.98 -2.34 1.13; O -2.87 -1.31 -1.71; O 3.65 -0.49 0.29; O -3.41 0.39 1.79"}}, "barrier_to_diffusion_eV": {"r²SCAN+rVV10": 0.56, "rev-vdW-DF2": 0.63, "PBE0-D3(BJ)": 0.62, "r²SCAN": 0.58}, "the_step_across_that_top_in_r²SCAN+rVV10": {"gas's_move_Å": 4.9, "film's_largest_move_Å": 0.3, "smallest_ring_found_that_the_gas_passes_through": "Si₆O₆", "top_above_the_minima_on_its_two_sides,_at_the_relaxations'_settings_eV": [0.48, 0.5]}}, "cell 4": {"search": "The potential tried 71 windows and relaxed 32 hops among 70 sites, in 16,286 force calls. The path repeats after 11.8 Å. DFT was run at 8 of its 9 tops, and at 2 of rival paths.", "highest_top": {"energy_above_the_free_gas_eV": {"r²SCAN+rVV10": -0.26, "rev-vdW-DF2": -0.1, "PBE0-D3(BJ)": -0.1, "r²SCAN": -0.11}, "r²SCAN+rVV10": {"it_is": "a converged saddle", "zero-point_energy_above_the_free_gas's_eV": 0.04, "gas's_wavenumbers_per_cm": [90, 140, 190, 460, 3940], "gas's_bonds_Å": [0.937], "nearest_contacts_Å": "H···O 2.19, H···O 2.24, H···Si 2.57, F···O 2.81, H···O 2.86, F···O 2.87", "gas's_Bader_charge": -0.03, "from_its_centre_to_the_untouched_film's_nearest_atom_Å": 2.65, "film's_largest_move_Å": "O 0.15", "film's_strain_energy_eV": 0.07, "film's_bonds_changed": "none", "gas's_atoms_from_its_centre_Å": "F 0.00 -0.04 -0.02; H 0.01 0.83 0.32", "film's_atoms_within_4_Å_of_that_centre": "O -0.54 1.18 2.41; O -0.82 -0.75 -2.61; O 1.76 -0.76 -2.17; O 0.49 1.54 -2.41; O -2.70 -0.92 -0.67; O 1.46 2.26 1.24; Si 0.56 0.02 -2.91; O -1.27 -2.58 0.82; O 0.84 -2.79 -0.76; Si -2.57 -1.63 0.77; Si 1.02 1.48 2.59; O -2.52 -0.48 1.89; O 1.89 0.13 2.68; Si -2.38 -0.83 -2.24; Si 0.08 -3.38 0.51; Si 2.10 -2.22 -1.55; Si -1.99 0.64 2.90; O 1.02 -3.27 1.81; Si 1.35 3.68 0.46"}}, "barrier_to_diffusion_eV": {"r²SCAN+rVV10": 0.22, "rev-vdW-DF2": 0.27, "PBE0-D3(BJ)": 0.26, "r²SCAN": 0.23}, "the_step_across_that_top_in_r²SCAN+rVV10": {"gas's_move_Å": 0.5, "film's_largest_move_Å": 0.3, "top_above_the_minima_on_its_two_sides,_at_the_relaxations'_settings_eV": [0.1, 0.08]}}, "cell 5": {"search": "The potential tried 72 windows and relaxed 74 hops among 70 sites, in 33,161 force calls. The path repeats after 17.0 Å. DFT was run at 12 of its 15 tops, and at 3 of rival paths.", "highest_top": {"energy_above_the_free_gas_eV": {"r²SCAN+rVV10": -0.24, "rev-vdW-DF2": -0.1, "PBE0-D3(BJ)": -0.12, "r²SCAN": -0.11}, "r²SCAN+rVV10": {"it_is": "a converged saddle", "zero-point_energy_above_the_free_gas's_eV": 0.07, "gas's_wavenumbers_per_cm": [160, 210, 550, 570, 3780], "gas's_bonds_Å": [0.943], "nearest_contacts_Å": "H···O 1.80, F···F 2.61, H···O 2.67, H···Si 2.71, F···O 2.73, F···F 2.76", "gas's_Bader_charge": -0.03, "from_its_centre_to_the_untouched_film's_nearest_atom_Å": 2.34, "film's_largest_move_Å": "F 0.29", "film's_strain_energy_eV": 0.11, "film's_bonds_changed": "none", "gas's_atoms_from_its_centre_Å": "F -0.01 -0.02 -0.04; H 0.22 0.41 0.76", "film's_atoms_within_4_Å_of_that_centre": "F -1.09 2.20 -0.89; O 1.00 0.68 2.36; O -0.92 0.13 -2.61; F -1.41 -2.25 -0.87; O 1.63 -1.75 1.45; Si -1.82 1.28 -1.96; Si 1.58 -0.81 2.77; O 2.49 -2.01 -1.03; O -3.12 0.62 -1.28; O 0.32 3.14 1.68; Si 0.36 0.21 -3.57; Si 2.90 -2.10 0.51; O 1.40 -0.96 -3.21; F -3.42 0.39 1.29; F 3.19 0.33 -1.84; Si 1.23 2.27 2.69; Si 2.73 -1.11 -2.34; O 1.04 1.66 -3.37"}}, "barrier_to_diffusion_eV": {"r²SCAN+rVV10": 0.25, "rev-vdW-DF2": 0.22, "PBE0-D3(BJ)": 0.21, "r²SCAN": 0.23}, "the_step_across_that_top_in_r²SCAN+rVV10": {"gas's_move_Å": 2.5, "film's_largest_move_Å": 0.4, "smallest_ring_found_that_the_gas_passes_through": "Si₁₀O₁₀", "larger_ring_found_around_the_gas_at_the_top": "Si₁₃O₁₃", "top_above_the_minima_on_its_two_sides,_at_the_relaxations'_settings_eV": [0.11, 0.08]}}}, "notes_on_the_results": {"doubts": ["Across cell 4's highest top the gas's centre moves only 0.5 Å, so there it only turns or shifts, and a lower path may avoid that."]}, "run_times": ["r²SCAN+rVV10 relaxation and vibrations of the free gas, in VASP (2 atoms): 341 s on 16 vCPUs (Intel Xeon).", "single points in r²SCAN+rVV10, then rev-vdW-DF2, then r²SCAN, then PBE0-D3(BJ), in VASP, 16 runs (2 to 114 atoms): 238 to 1,999 s each on 16 vCPUs (AMD EPYC, Intel Xeon).", "r²SCAN+rVV10 relaxation of the film alone, in VASP, 7 runs (112 atoms): 262 to 528 s each on 16 vCPUs (AMD EPYC, Intel Xeon).", "the search for sites and paths with the learned potential PET-MAD-S 1.6, 5 runs (114 atoms): 2,327 to 5,569 s each on 16 vCPUs (AMD EPYC).", "r²SCAN+rVV10 relaxation of the gas at a site, in VASP, 20 runs (114 atoms): 218 to 676 s each on 16 vCPUs (AMD EPYC, Intel Xeon).", "r²SCAN+rVV10 search for the saddle at a top, in VASP, 35 runs (114 atoms): 352 to 3,121 s each on 16 vCPUs (AMD EPYC, Intel Xeon).", "r²SCAN+rVV10 relaxations from both sides of the highest top, in VASP, 5 runs (114 atoms): 936 to 2,590 s each on 16 vCPUs (AMD EPYC, Intel Xeon).", "single points in r²SCAN+rVV10, in VASP, 10 runs (112 atoms): 239 to 483 s each on 16 vCPUs (AMD EPYC, Intel Xeon).", "r²SCAN+rVV10 vibrations of the gas in the held film, in VASP, 10 runs (114 atoms): 617 to 1,494 s each on 16 vCPUs (AMD EPYC, Intel Xeon)."]}